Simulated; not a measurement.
{"series": "Knocking atoms off a rearranged form of bare monoclinic HfO₂(001), then modified (added HCl: 12 in the cell, or 11.4 per nm²), along the normal", "what_changes": "the kicked atoms", "about": "These values are gathered from the members' own records, and the series may have further members that aren't given here. A pair of members is compared in the methods that have both. The methods disagree on it if two put it in opposite orders, each by more than any stated margin, and it's otherwise too close to tell if one is within that margin. Signs are counted likewise. A percentage is null where the mean size is within the margin. Agreement between methods doesn't show that they're right.", "quantities": [{"quantity": "the least kick that takes it off, in eV", "methods_and_checks": ["Molecular dynamics in r²SCAN in VASP, on few k-points, with each threshold found to within 3%. Where surfaces are compared, each has one site, chosen for its few bonds to the host, and beside a foreign atom if any is. It needn't be the easiest site. A group's atoms all get the same velocity, and the threshold for a recoil of just one of them could be quite different. A sample was searched again in other functionals. Three thresholds in r²SCAN were checked against electron-beam damage. A threshold's largest part is the energy to free an atom, which was checked by 24 elements' cohesive energies, without zero-point or spin–orbit terms. In r²SCAN those are a mean of 0.36 eV (6%) off, and the differences between elements 0.51 eV (25%), of which 94% have the right sign. The three thresholds meet the marks that were set beforehand, and those differences miss theirs, of 20%. Neither check has a surface of this sort, so it's unchecked."], "members": [{"member": "HfCl₃(OH₂) from atom 54, with 2 bonds to Cl", "note": "HfCl₄(OH₂) leaves. Its own record lists doubts.", "r²SCAN": 2.4}, {"member": "H₂O from atom 96, with 1 bond to Hf", "note": "Its own record lists doubts.", "r²SCAN": 1.75}]}, {"quantity": "the frozen removal energy, in eV", "methods_and_checks": ["In VASP, on few k-points. The energy to take the kicked atoms far away with every atom frozen, theirs and the slab's, as single points on the r²SCAN structure. The slab and the free atoms are each neutral, and each the lowest that a few starting spins led to. The other methods start from r²SCAN's electronic states, and only rVV10 has long-range dispersion. Nothing relaxes, so it's more than a desorption energy. It can't be measured."], "members": [{"member": "HfCl₃(OH₂) from atom 54, with 2 bonds to Cl", "note": "Its own record lists doubts.", "r²SCAN": 6.64, "r²SCAN+rVV10": 7.17, "PBEsol": 6.46, "RPBE": 5.23, "HSE06": 6.48}, {"member": "H₂O from atom 96, with 1 bond to Hf", "note": "Its own record lists doubts.", "r²SCAN": 1.81, "r²SCAN+rVV10": 1.96, "PBEsol": 1.79, "RPBE": 1.13, "HSE06": 1.66}], "agreement": {"margin": 0.1, "all methods": {"on_each_member's_sign": {"agree": 2, "disagree": 0}, "on_each_pair's_order": {"agree": 1, "disagree": 0}}, "r²SCAN+rVV10 against r²SCAN": {"on_each_member's_sign": {"agree": 2, "disagree": 0}, "on_each_pair's_order": {"agree": 1, "disagree": 0}, "mean_difference": 0.34, "mean_absolute_difference_as_percent_of_the_mean_size": 8.0, "mean_absolute_difference_in_changes_between_members_as_percent_of_their_mean_size": 7.9}, "PBEsol against r²SCAN": {"on_each_member's_sign": {"agree": 2, "disagree": 0}, "on_each_pair's_order": {"agree": 1, "disagree": 0}, "mean_difference": -0.1, "mean_absolute_difference_as_percent_of_the_mean_size": 2.4, "mean_absolute_difference_in_changes_between_members_as_percent_of_their_mean_size": 3.3}, "RPBE against r²SCAN": {"on_each_member's_sign": {"agree": 2, "disagree": 0}, "on_each_pair's_order": {"agree": 1, "disagree": 0}, "mean_difference": -1.04, "mean_absolute_difference_as_percent_of_the_mean_size": 24.7, "mean_absolute_difference_in_changes_between_members_as_percent_of_their_mean_size": 15.1}, "HSE06 against r²SCAN": {"on_each_member's_sign": {"agree": 2, "disagree": 0}, "on_each_pair's_order": {"agree": 1, "disagree": 0}, "mean_difference": -0.155, "mean_absolute_difference_as_percent_of_the_mean_size": 3.7, "mean_absolute_difference_in_changes_between_members_as_percent_of_their_mean_size": 0.2}}}]}